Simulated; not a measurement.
{"step": "AlClI* → AlI* + Cl*", "face": "θ-CuAl₂(101)", "about": "Part of a network of reactions for the thermal atomic layer deposition of CuAl2 on itself. The slab was cut from the crystal at rev-vdW-DF2's lattice (a = 6.044, c = 4.870 Å), and is 6.3 Å thick, with its lowest 42% of atoms held and Al and Cu outermost. In rev-vdW-DF2 its surface energy is 20% above that of the lowest face that was tried, (001), at chemical potentials midway between those of the film's equilibria with its two neighbouring solids. In rev-vdW-DF2's tests of this slab with Cl, CO and an adatom, a finer k-mesh than the energies' moved an energy of adsorption by up to 0.03 eV (2.5%), a wider cell (where the site was the same) by 0.01 eV (1.1%), and more held layers by 0.11 eV (10.4%), where the percentages are of those energies' mean size. By rev-vdW-DF2's static energies this ending would take up more Al even at the film's Al-poor limit, so a lone fragment here binds to a face that would probably be partly covered. The film is taken to be this form of the crystal, though it may grow in another, or be amorphous.", "method": "Plane-wave PAW DFT in our DFT code. rev-vdW-DF2 made the structures and vibrations, from starts that learned potentials proposed, and r²SCAN+rVV10, optB88-vdW and RPBE are single points on those structures. optB88-vdW is close kin to rev-vdW-DF2, so their agreement shows little, and RPBE has no dispersion, so it binds large fragments too weakly. A star marks what is adsorbed. Each fragment is alone in its cell on a clean face, where a film that grows is crowded and rough. Energies are electronic, with no zero-point energy unless they say so. The slab is Al48Cu24, with its lowest 30 atoms held, in a cell of 1.41 nm² by 22.5 Å, with a dipole correction. Its k-mesh is 2×2 shifted for structures and 3×3 shifted for energies, which are extrapolated from a Gaussian smearing of 0.2 eV. Each energy had a search for lower electronic states. rev-vdW-DF2's also tested for a magnet, and the other methods have spin only where it found one. Wavenumbers are with the slab held still, so by the reduced mass the stretch of a bond to one of its atoms is too low, by up to about half where that atom is much the lighter. Reactants and products are each at their lowest found, and apart, from runs that aren't among those timed here. Atoms count as bonded within 1.22 times the sum of their covalent radii plus 0.1 Å, and hollows of different stacking aren't told apart.", "search": "The learned potential PET-MAD began 18 scans and 40 guesses with the bonds half made, and refined the lowest, which it also tried at 24 other places. Another learned potential climbed from 32 copies of the lowest tops. DFT tried 4 of the lowest paths, and a lower one may exist. Moves between sites and conformers are taken to be faster than the step. One calculator jumped between all these structures, which is the likely cause of any warning on its trajectory's energy.", "known_errors": ["Against 15 barriers of small molecules on Ru, Rh, Ir and NiAl, derived from measurements (three are those of functionals that match molecular beams, one of them RPBE), the mean absolute error was 0.41 eV (46% of the mean size) in rev-vdW-DF2, 0.50 (55%) in r²SCAN+rVV10, 0.35 (39%) in optB88-vdW and 0.16 (18%) in RPBE. On average rev-vdW-DF2 put the 7 from the gas 0.56 eV (77%) too low, the 5 splittings on the surface 0.29 eV (31%) too low and the 3 recombinations 0.28 eV (22%) too high. In rev-vdW-DF2, 29 differences between them of over 0.2 eV (0.87 on average) were 58% off, and 86% had the right sign. So rev-vdW-DF2 missed our pass mark (0.2 eV and 25%, with differences under 50% off and 85% right in sign). RPBE met it. Trends between faces are barely tested. No measured case had a halogen, a precursor or a large ligand, or was on Mo or a silicide.", "In all 26 whole reactions that were checked against tabulated enthalpies (of metal halides, carbonyls and RuO₄), all four methods put the way from the gaseous precursor to the film too far uphill, by a mean 1.6 to 1.9 eV a molecule (47% to 57% of the mean size). Their spread doesn't show this error, and how it's shared among the steps is unknown.", "A random 162 steps were searched again on PET-MAD alone, about three times as hard and from another seed. In rev-vdW-DF2 its top was over 0.1 eV lower (about 14% of a typical barrier) in 24, and that much higher in 11. Only 10 of the lower ones were converged saddles that lead to the products, and those were at most 0.5 eV lower.", "As a test of the program alone, VASP made r²SCAN+rVV10 single points on the same structures for 1099 steps of smaller fragments without spin. Its barriers differed from our DFT code's by a mean 0.004 eV (0.6% of their mean size), and by at most 0.03."], "outcome": "The top is a saddle that was converged on DFT's forces, with a negative curvature along its mode. DFT relaxations from its two sides gave the structures before and after it. Those could stop at 0.05 eV/Å, so either may be a shelf and no true minimum.", "top_above_the_reactants_eV": {"rev-vdW-DF2": 0.35, "r²SCAN+rVV10": 0.36, "optB88-vdW": 0.41, "RPBE": 0.34, "range": "0.07 eV, 19% of their mean size (0.06 eV without RPBE)"}, "reaction_energy_eV": {"rev-vdW-DF2": -0.02, "r²SCAN+rVV10": -0.12, "optB88-vdW": 0.05, "RPBE": -0.12, "range": "0.17 eV, of values near zero (0.17 eV without RPBE)", "signs": "differ"}, "rates": {"about": "By transition-state theory, at kT/h over the highest in free energy of the top and the two sides, with no tunnelling, diffusion or count of equivalent paths. Where two fragments meet, a constant is per site, and is to be multiplied by both coverages. The adsorbate's atoms vibrate harmonically on a rigid slab, with imaginary modes and those under 50 cm⁻¹ raised to that, which understates the entropy of what is loosely bound.", "°C": [200, 300, 400], "forward": {"rev-vdW-DF2_zero_point_change_to_the_top_eV": -0.01, "rev-vdW-DF2_prefactor_over_the_top_at_300_°C_per_s": "1.5e+12", "log10_rate_constant_per_s": {"rev-vdW-DF2": [8.6, 9.2, 9.7], "r²SCAN+rVV10": [8.5, 9.2, 9.6], "optB88-vdW": [7.9, 8.7, 9.2], "RPBE": [8.7, 9.3, 9.8], "range": [0.8, 0.6, 0.6], "range_without_RPBE": [0.7, 0.5, 0.5]}}, "backward": {"rev-vdW-DF2_zero_point_change_to_the_top_eV": -0.01, "rev-vdW-DF2_prefactor_over_the_top_at_300_°C_per_s": "2.5e+12", "log10_rate_constant_per_s": {"rev-vdW-DF2": [8.5, 9.2, 9.7], "r²SCAN+rVV10": [7.4, 8.3, 8.9], "optB88-vdW": [8.6, 9.3, 9.8], "RPBE": [7.5, 8.4, 9.0], "range": [1.2, 1.0, 0.9], "range_without_RPBE": [1.2, 1.0, 0.9]}}}, "in_rev-vdW-DF2": {"apart": {"AlClI*": "Al to 1 Al and 1 Cu; I to 1 Al", "AlI*": "Al to 5 Al and 1 Cu", "Cl*": "Cl to 1 Al and 1 Cu"}, "along_the_path": {"before": {"eV_against_the_top_on_the_structures_mesh": -0.05, "parting_Al1–Cl2_Å": 2.41, "bonded": "Al to 3 Al and 1 Cu; Cl to 1 Al"}, "top": {"eV_against_the_top_on_the_structures_mesh": 0.0, "parting_Al1–Cl2_Å": 2.89, "bonded": "Al to 3 Al and 1 Cu; Cl to 1 Al"}, "after": {"eV_against_the_top_on_the_structures_mesh": -0.18, "parting_Al1–Cl2_Å": 4.41, "bonded": "Al to 3 Al and 2 Cu; Cl to 1 Al and 1 Cu"}}, "at_the_top": {"bonds_to_the_slab_Å": {"Al1–Cu(s)": [2.49], "Al1–Al(s)": [2.73, 2.76, 2.96], "Cl2–Al(s)": [2.23]}, "own_bonds_Å": {"Al1–I3": 2.53}, "bader_charge_e": -0.44, "bader_charges_e": {"Al1": 1.05, "Cl2": -0.82, "I3": -0.67}, "work_function_eV": {"clean": 4.6, "with_it": 4.94}, "d_band_centre_of_the_bonded_atoms_when_clean_eV": -3.3, "largest_move_of_a_slab_atom_Å": 0.77, "wavenumbers_cm-1": "51i 17 47 61 82 127 177 261 346", "structure_Å": "Al1 0.00 0.00 1.08; Cl2 -1.15 -2.56 1.77; I3 -0.45 0.69 3.47; Al(s) 0.08 -0.42 -1.85; Al(s) -1.97 1.01 -0.58; Cu(s) 2.07 -0.47 -0.21; Al(s) 1.34 2.07 -0.10; Al(s) -2.27 -2.19 -0.12"}}, "notes_on_the_results": {"doubts": ["The top moves an atom of the slab by 0.77 Å, so it doesn't simply lie on the face as that was cut."]}, "run_times": ["a search for a fragment's poses with the learned potential PET-MAD (75 atoms): 352 s on 16 vCPUs (AMD EPYC).", "a search for a step's saddles with the learned potential PET-MAD (75 atoms): 746 s on 16 vCPUs (Intel Xeon).", "rev-vdW-DF2 search for a saddle and its ends in our DFT code, with the learned potential PET-MAD choosing the steps, 2 runs (75 atoms): 261 to 1,134 s each on 16 vCPUs (AMD EPYC, Intel Xeon).", "rev-vdW-DF2 relaxation of a slab in our DFT code (72 atoms): 53 s on 16 vCPUs (Intel Xeon).", "rev-vdW-DF2 single point on a slab in our DFT code, with a search for lower electronic states, 3 runs (72 to 75 atoms): 18 to 722 s each on 16 vCPUs (AMD EPYC, Intel Xeon).", "r²SCAN+rVV10 single point on a slab in our DFT code, with a search for lower electronic states, 2 runs (72 to 75 atoms): 152 to 261 s each on 16 vCPUs (Intel Xeon).", "optB88-vdW single point on a slab in our DFT code, with a search for lower electronic states, 2 runs (72 to 75 atoms): 28 to 131 s each on 16 vCPUs (AMD EPYC, Intel Xeon).", "RPBE single point on a slab in our DFT code, with a search for lower electronic states, 2 runs (72 to 75 atoms): 21 to 40 s each on 16 vCPUs (AMD EPYC).", "searches for saddles and their ends with a learned potential, and not DFT (75 atoms): 7 s on one shared H100.", "rev-vdW-DF2 force constants of an adsorbate by finite differences in our DFT code (75 atoms): 196 s on 16 vCPUs (AMD EPYC)."]}